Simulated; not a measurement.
{"subject": "Segregation of C as an interstitial to the coincidence interface of Al3Sc(111) with N-terminated TiN(111)", "series": ["Guests as interstitials at the coincidence interface of Al3Sc(111) with N-terminated TiN(111), in which the guest changes", "C as an interstitial at the interfaces of Al3Sc (L12), in which the other material or the faces that meet changes"], "method": "Plane-wave PAW r²SCAN, at a cutoff of 510 eV, with no spin–orbit coupling, zero-point energy or entropy. The periodic cell has 156 sites and one guest for every 0.87 nm² of the interface, 10.0 Å from its images. Its size is fixed, and its second interface, whose atoms are held, is 13.0 Å away across the Al3Sc. The learned potential PET-MAD proposed forms at the interface from 58 starts. r²SCAN relaxed 6 of those forms, mostly the likeliest to be lowest. The perfect crystal, in a cell of 108 sites, was searched likewise. One of the forms at the interface came instead from our search for this guest's hops. Throughout, the perfect crystal included, the guest is an added atom. It may prefer another sort of site, which isn't compared here. A guest beside a vacancy wasn't tried, and a large one may lie lower there. Nor was it tried on the sites of the TiN or inside that, where it may lie lower. Relaxations ran to 0.015 eV/Å, looser than the program's default, on 4 k-points with a Gaussian smearing of 0.25 eV. Each energy is a single point on 27 k-points, at a smearing of 0.15 eV, with a search for lower electronic states, extrapolated to no smearing. In those the program solves a few k-points and interpolates to the rest, which isn't its default, and the search's trials take a coarser mesh. The other cells' meshes are about as dense. The other methods are such single points on r²SCAN's lowest structures, scaled to their own volume of Al3Sc: PBEsol (480 eV, lengths × 0.9961) and RPBE (480 eV, lengths × 1.0128). Neighbours are an element's atoms up to 1.25 times as far as its nearest. A segregation energy is a form's energy less that of the guest's lowest form in the perfect crystal, so a negative one means that the interface binds it. Whether the guest would dissolve or precipitate isn't tested.", "known_errors": "In our tests on 6 cases at interfaces, twice the area moved the lowest segregation energy by 0.04 eV on average (8% of the mean size, and at most 0.11 eV), and the change in the work of separation by 0.07 eV on average (8% of the mean size, and at most 0.18 eV). Harder searches on other potentials found a form over 0.05 eV lower, in the bulk or at the interface, in none of 20 random cases, and on the faces in 4 of 20. None of those tests had a compound wire or SiO2. An added guest in a conducting compound has many forms. ", "lab_check": "Too few measurements could be compared to pass or fail our segregation energies at interfaces. Against the only one, a loosely measured enthalpy at Al's interface with Al₂O₃, r²SCAN bound the guest too weakly, by 57% of the measured size.", "clean_interface": {"method": "r²SCAN", "surface_cells_of_wire_and_partner": [1, 4], "angle_between_their_shortest_lattice_vectors_deg": 0.0, "wire_strain_percent": 0, "partner_principal_strains_percent": [-3.4, -3.4], "wire_thickness_A": 13.0, "partner_thickness_A": 8.8, "wire_atoms_in_a_full_layer": 12, "wire_atoms_added_at_the_interface": 0, "wires_outer_layers": [{"atoms": 12, "spacing_from_the_partners_first_layer_A": 1.15}], "pairs_across_the_interface": {"Al-N": {"shortest_A": 1.98, "within_2.3_A": {"pairs_per_nm2": 31.1, "mean_A": 1.98}}, "Al-Ti": {"shortest_A": 2.95, "within_3.37_A": {"pairs_per_nm2": 31.1, "mean_A": 2.96}}, "Sc-N": {"shortest_A": 2.16, "within_2.89_A": {"pairs_per_nm2": 10.4, "mean_A": 2.16}}, "Sc-Ti": {"shortest_A": 3.1, "within_3.96_A": {"pairs_per_nm2": 10.4, "mean_A": 3.1}}}, "work_of_separation_J_m2": 4.72, "work_of_parting_one_layer_within_the_wire_J_m2": 2.67, "found_by": "learned potentials' searches over translations and the number of the wire's formula units, with the lowest forms relaxed in r²SCAN. The orientation and termination were chosen, and the interface was kept sharp."}, "in_the_perfect_crystal": [{"form": "interstitial", "r²SCAN": {"nearest_site_of_the_clean_cell_A": 2.04, "guest_to_neighbours_A": {"Al": [2.03, 2.03, 2.03, 2.03], "Sc": [2.17, 2.17]}, "guest_Voronoi_volume_A3": 8.9, "largest_move_of_the_host_A": 0.13, "guest_Bader_charge_e": -3.26}}], "at_the_interface": [{"form": "interstitial, 4.2 Å from the plane", "such_places_per_nm2": 10.37, "r²SCAN": {"nearest_site_of_the_clean_cell_A": 2.04, "guest_to_neighbours_A": {"Al": [2.02, 2.02, 2.03, 2.03], "Sc": [2.16, 2.18]}, "guest_Voronoi_volume_A3": 8.9, "largest_move_of_the_host_A": 0.13, "guest_Bader_charge_e": -3.25, "segregation_energy_eV": -0.12}}, {"form": "interstitial, 1.9 Å from the plane", "such_places_per_nm2": 10.37, "r²SCAN": {"nearest_site_of_the_clean_cell_A": 1.92, "guest_to_neighbours_A": {"Al": [2.03, 2.04, 2.07, 2.07], "Sc": [2.15, 2.17], "N": [2.59]}, "guest_Voronoi_volume_A3": 9.1, "largest_move_of_the_host_A": 0.23, "guest_Bader_charge_e": -3.17, "segregation_energy_eV": 0.09}}, {"form": "interstitial, 1.8 Å from the plane", "such_places_per_nm2": 20.74, "r²SCAN": {"nearest_site_of_the_clean_cell_A": 1.36, "guest_to_neighbours_A": {"Al": [1.86, 1.89, 2.13, 2.23], "Sc": [2.3, 2.5]}, "guest_Voronoi_volume_A3": 9.8, "largest_move_of_the_host_A": 0.55, "guest_Bader_charge_e": -3.02, "segregation_energy_eV": 0.72}}, {"form": "interstitial, 3.2 Å from the plane", "such_places_per_nm2": 10.37, "r²SCAN": {"nearest_site_of_the_clean_cell_A": 1.46, "guest_to_neighbours_A": {"Al": [1.89, 1.89, 2.09, 2.19], "Sc": [2.34, 2.41]}, "guest_Voronoi_volume_A3": 9.7, "largest_move_of_the_host_A": 0.44, "guest_Bader_charge_e": -3.09, "segregation_energy_eV": 1.13}}], "lowest_form": {"segregation_energy_eV": {"r²SCAN": -0.12, "PBEsol": -0.1, "RPBE": -0.1}, "agreement": "The methods agree on the sign. In r²SCAN, PBEsol and RPBE the interface binds the guest. They span 0.02 eV, or 17% of the largest."}, "cohesion": {"method": "The cell is parted between its two materials by 13 Å of vacuum, with a dipole correction, and relaxed. The change in the work of separation is the guest's energy on the faces less that in its lowest form at the interface (Rice and Wang's measure), so a positive one strengthens it and a negative one embrittles it. This is ideal brittle parting, with no plasticity, and it matters only as far as the guest gathers there. r²SCAN relaxed 6 of the potential's forms on the faces. The two materials stay joined at the cell's second interface.", "lab_check": "This sort missed its lab check, of the sign of a guest's effect on adhesion. With the guest in the lowest form that counted on either face, r²SCAN (in some cases r²SCAN+rVV10) had the right sign in 12 of 13 cases where it lowers a measured adhesion, and in 6 of 11 where it raises one (3 of 11 before we found values on oxides' faces unsound, and stopped counting them). With the guest kept on the wire's face those were 9 of 13 and 9 of 11. Most of the measurements are loose, and a bare face can be far more reactive than a real one.", "doubts": ["Some of these results are doubtful; see the notes after them."], "with_the_guest_on_the_face_of_the_wire": {"form": "added, 1.2 Å beneath the outermost plane of the face of Al3Sc", "r²SCAN": {"guest_to_neighbours_A": {"Al": [2.05, 2.05, 2.06, 2.07], "Sc": [2.13, 2.21]}, "guest_Voronoi_volume_A3": 9.2, "largest_move_of_the_host_A": 0.18, "guest_Bader_charge_e": -3.22, "change_in_work_function_eV": -0.09, "segregation_energy_eV": -0.67}, "change_in_work_of_separation_eV_per_guest": {"r²SCAN": -0.55, "PBEsol": -0.54, "RPBE": -0.47}, "at_this_coverage": {"r²SCAN": {"J_m2": -0.1, "percent_of_the_clean_work": -2.2}}, "agreement": "The methods agree on the sign. In r²SCAN, PBEsol and RPBE it lowers the work of this parting, which isn't the easiest. They span 0.08 eV, or 15% of the largest."}, "with_the_guest_on_the_face_of_the_other_material": {"form": "added, 0.3 Å beyond the outermost plane of the face of TiN", "r²SCAN": {"guest_to_neighbours_A": {"N": [1.38, 1.38, 1.38]}, "largest_move_of_the_host_A": 0.33, "guest_Bader_charge_e": 1.28, "change_in_work_function_eV": -0.96, "segregation_energy_eV": -0.88}, "change_in_work_of_separation_eV_per_guest": {"r²SCAN": -0.76, "PBEsol": -1.69, "RPBE": -0.85}, "at_this_coverage": {"r²SCAN": {"J_m2": -0.14, "percent_of_the_clean_work": -3.0}}, "agreement": "The methods agree on the sign. In r²SCAN, PBEsol and RPBE it lowers the work of separation of the interface. They span 0.93 eV, or 55% of the largest."}, "notes_on_the_results": {"doubts": ["The clean Al3Sc parts more easily within itself, so this isn't where the joint would break, and its own atoms may also gain by staying on the other face."]}}, "structure": {"about": "The lowest form at the interface, relaxed in r²SCAN, in Å, from the guest outwards. The interface is normal to z.", "cell": [[8.669, 5.005, 0.0], [-8.669, 5.005, 0.0], [2.89, -1.668, 21.847]], "atoms": "C 0.00 0.00 0.00; Al 1.43 0.81 -1.18; Al -1.43 0.81 -1.18; Al -1.42 -0.83 1.19; Al 1.42 -0.83 1.19; Sc 0.00 1.77 1.25; Sc 0.00 -1.79 -1.24; Al 0.00 3.35 -1.20; Al 0.00 -3.37 1.19; Al 0.00 -0.04 -3.58; Al 2.92 1.70 1.22; Al -2.92 1.70 1.22; Al -2.92 -1.72 -1.21; Al 2.92 -1.72 -1.21; Al 0.00 0.03 3.66; Sc 2.88 -0.01 3.45; Sc -2.88 -0.01 3.45; Sc 2.88 3.30 -1.16; Sc -2.88 3.31 -1.16; Al -1.42 2.47 -3.54; Al 1.42 2.47 -3.54; Al -4.32 0.80 -1.17; Al 4.32 0.80 -1.17; Sc -2.87 -3.32 1.19; Sc 2.88 -3.32 1.19; Al 4.33 -0.82 1.16; Al -4.33 -0.83 1.16; Sc 2.88 -0.04 -3.55; Sc -2.88 -0.04 -3.55; Al 1.47 -2.55 -3.58; Al -1.47 -2.56 -3.58; Al 1.41 2.47 3.67; Al -1.41 2.47 3.67; Al -1.48 -2.54 3.65; Al 1.48 -2.54 3.65; N 0.00 -1.69 4.65; N -1.41 0.84 4.79; N 1.41 0.84 4.79; N 0.00 3.29 4.80; N 2.89 -1.71 4.78; N -2.89 -1.71 4.78; Al -4.32 2.46 -3.54; Al 4.32 2.46 -3.54; Sc 0.00 4.98 -3.57; Al 1.46 -0.86 -5.92; Sc 0.00 1.64 -5.93; Al -1.46 -0.86 -5.92; Al 4.29 -2.54 3.64; Al 4.38 2.47 3.64; Ti 1.45 -0.85 6.08; Ti -1.46 -0.85 6.08; Ti 0.00 1.65 6.12; N 2.90 3.33 4.65; N 1.48 -4.17 4.78; N 4.37 0.84 4.78; N -4.37 0.84 4.78; Al 5.77 -0.03 -3.54; Al -5.77 -0.03 -3.54; Al 2.88 1.63 -5.91; Al -2.89 1.63 -5.91; Al 0.00 -3.38 -5.93; Al 5.78 0.04 3.65; Al -5.78 0.04 3.65; Ti 2.89 1.64 6.08; Ti -2.90 1.64 6.08; Ti 0.00 -3.36 6.08; N 0.00 -0.03 7.32; Al 7.19 -0.81 1.19; Al -7.19 -0.81 1.19; Al 7.20 0.79 -1.20; Al -7.20 0.78 -1.20; Al 1.43 4.15 -5.91; Al -1.44 4.15 -5.91; Al 4.33 -0.86 -5.91; Al -4.33 -0.86 -5.91; Ti -4.33 -0.84 6.08; Ti 4.33 -0.85 6.08; Ti 1.44 4.16 6.09; Ti 2.89 -3.35 6.11; N 5.77 -1.68 4.65; N 2.89 -0.02 7.30; N -2.89 -0.02 7.30; N 1.45 2.49 7.32; N -1.45 2.49 7.32; N -1.44 -2.52 7.32; N 1.44 -2.52 7.32; Sc 0.00 -1.69 -8.19; Sc 5.77 1.64 -5.93; Sc -5.77 1.64 -5.93; Al 1.40 0.84 -8.37; Al -1.40 0.84 -8.37; Ti 5.78 1.65 6.11; N 7.19 0.84 4.78; Ti -1.45 0.81 8.56; Ti 1.44 0.81 8.56; Ti 0.00 -1.69 8.56; N 4.33 2.49 7.32; N 4.34 -2.52 7.32; Al 0.00 3.26 -8.37; Al 2.89 -1.74 -8.37; Al -2.89 -1.74 -8.37; Ti 0.00 3.32 8.56; Ti -2.89 -1.69 8.56; Ti 2.89 -1.69 8.56; Sc 2.89 3.31 -8.19; Sc -2.89 3.31 -8.19; N 5.78 -0.02 7.32; N -5.78 -0.03 7.32; Sc 8.67 -0.03 3.47; Al 4.38 0.84 -8.37; Al -4.38 0.84 -8.37; Ti 7.23 -0.85 6.09; N 0.00 0.01 -9.51; Ti 2.89 3.32 8.56; Ti 4.33 0.81 8.56; Ti -4.34 0.81 8.56; Ti 1.44 -4.19 8.56; N 2.89 -0.02 -9.37; N -2.89 -0.02 -9.37; N 1.41 2.46 -9.51; N -1.42 2.46 -9.51; N -1.44 -0.86 9.81; N 1.44 -0.86 9.81; N 1.47 -2.54 -9.51; N -1.48 -2.54 -9.51; N 0.00 1.65 9.82; N 2.89 1.65 9.81; N -2.89 1.65 9.81; N 0.00 -3.35 9.81; Ti 5.78 -1.69 8.56; N 0.00 4.98 -9.37; N 1.45 4.15 9.81; N 4.36 2.46 -9.51; N -4.37 2.46 -9.51; N 4.34 -0.86 9.81; N -4.34 -0.86 9.81; N 2.89 -3.36 9.82; Ti 1.44 -0.86 -10.81; Ti -1.44 -0.86 -10.81; Ti 0.00 1.65 -10.84; Al 7.18 0.84 -8.37; Al -7.18 0.84 -8.37; N 5.78 0.01 -9.51; N -5.78 0.01 -9.51; Ti 7.22 0.82 8.56; Ti 2.89 1.65 -10.81; Ti -2.89 1.65 -10.81; Ti 0.00 -3.35 -10.81; N 8.67 -0.02 7.31; N 5.78 1.65 9.82; Ti 1.45 4.14 -10.81; Ti -1.45 4.14 -10.81; Ti -4.34 -0.86 -10.81; N 7.22 -0.86 9.81; Ti -4.33 4.14 -10.81; Ti 5.78 1.64 -10.84; Ti -5.78 1.64 -10.84"}, "run_times": ["relaxations with the learned potential PET-MAD, which propose the guest's sites, 4 runs (108 to 156 atoms): 152 to 270 s each on 16 vCPUs (AMD EPYC, Intel Xeon).", "r²SCAN relaxation, 22 runs (108 to 157 atoms): 79 to 590 s each on 8 vCPUs (AMD EPYC, Intel Xeon).", "r²SCAN single point, with a search for lower electronic states, in the DFT code, 2 runs (108 to 109 atoms): 355 to 360 s each on 8 vCPUs (AMD EPYC).", "PBEsol stresses of the perfect crystal, for its lattice, in the DFT code (4 atoms): 5 s on 16 vCPUs (AMD EPYC).", "PBEsol single point, with a search for lower electronic states, in the DFT code, 2 runs (108 to 109 atoms): 137 to 146 s each on 8 vCPUs (AMD EPYC).", "RPBE stresses of the perfect crystal, for its lattice, in the DFT code (4 atoms): 5 s on 16 vCPUs (AMD EPYC).", "RPBE single point, with a search for lower electronic states, in the DFT code, 2 runs (108 to 109 atoms): 147 to 166 s each on 8 vCPUs (AMD EPYC).", "r²SCAN single point, with a search for lower electronic states, in the DFT code, 6 runs (156 to 157 atoms): 386 to 1,067 s each on 16 vCPUs (AMD EPYC).", "r²SCAN single point, with a search for lower electronic states, in the DFT code, 3 runs (157 atoms): 35 to 50 s each on one H100.", "PBEsol single point, with a search for lower electronic states, in the DFT code, 3 runs (157 atoms): 27 to 30 s each on one H100.", "PBEsol single point, with a search for lower electronic states, in the DFT code, 2 runs (156 atoms): 19 to 27 s each on one H200.", "RPBE single point, with a search for lower electronic states, in the DFT code, 3 runs (157 atoms): 28 to 31 s each on one H100.", "RPBE single point, with a search for lower electronic states, in the DFT code, 2 runs (156 atoms): 25 to 43 s each on one H200.", "PBEsol single point, with a search for lower electronic states, in the DFT code (157 atoms): 381 s on 16 vCPUs (AMD EPYC).", "RPBE single point, with a search for lower electronic states, in the DFT code (157 atoms): 1,063 s on 16 vCPUs (Intel Xeon)."]}